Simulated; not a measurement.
{"formula": "La2Cu2In", "space_group": "Pbam", "property": "relaxed structure and formation energy", "method": {"name": "r²SCAN", "program": "dft", "known_error": "On alloys and other crystals with few anions or none in our tests, it missed measured formation enthalpies by 0.05 eV per atom and volumes by 1.5% on average. Its competing phases and elements may have used any of our builds. Put on one zero, their energies agreed within 0.13 meV per atom in nine of ten, but about one magnetic run in fifty ended in another state."}, "notes": ["A learned potential took the relaxation's first steps, and DFT finished it. No distortion of lower symmetry was looked for, except any that an order of spins or orbitals brings, so the crystal may be unstable against one.", "The hull is built from a list of measured and predicted phases of these elements, in the same method. Most of those were relaxed by a learned potential and then loosely by DFT, which in a few left the potential's cell as it was.", "In our tests the cohesive energies of 22 transition metals missed by 0.4 eV per atom on average, and a compound carries its elements' errors in proportion.", "The states at the Fermi level are averaged over about 0.1 eV.", "A label such as La1 counts that element's sites, in the structure's order.", "The formation energy is relative to double hcp La, fcc Cu and tetragonal In."], "values": {"formation_energy_eV_per_atom": -0.373, "energy_above_hull_meV_per_atom": 8, "cohesive_energy_eV_per_atom": 3.98, "band_gap_eV": 0.0, "states_at_fermi_level_per_eV_per_atom": 0.8, "unenhanced_sommerfeld_coefficient_mJ_per_K2_per_mol_of_atoms": 1.88, "density_g_per_cm3": 7.08, "volume_Å3_per_atom": 24.38, "magnetic_order": "none", "dimensions_of_bonding": 3, "is_polar": false, "nearest_neighbours_Å": {"Cu–Cu": 2.48, "Cu–In": 3.03, "La–Cu": 3.04}, "neighbours": {"La1": "6 Cu (2 at 3.04, 2 at 3.05 and 2 at 3.06 Å), 4 In (2 at 3.43 and 2 at 3.45 Å) and 5 La (2 at 3.87, 2 at 4.01 and 1 at 4.07 Å)", "La2": "6 Cu (2 at 3.10, 2 at 3.12 and 2 at 3.13 Å), 4 In (2 at 3.50 and 2 at 3.53 Å) and 3 La (1 at 3.76 and 2 at 3.87 Å)", "Cu1": "2 Cu at 2.48 and 2.55 Å (118° apart), 1 In at 3.03 Å and 6 La (2 at 3.05, 2 at 3.12 and 2 at 3.13 Å)", "Cu2": "1 Cu at 2.55 Å, 2 In at 3.03 and 3.25 Å and 6 La (2 at 3.04, 2 at 3.06 and 2 at 3.10 Å)", "In": "3 Cu (2 at 3.03 and 1 at 3.25 Å) and 8 La at 3.43 to 3.53 Å"}, "shortest_distances_of_other_pairs_Å": {"In–In": 3.87}, "lowest_mixture_of_other_formulas": [{"formula": "LaCu2", "space_group": "P6/mmm", "share_of_atoms": 0.6, "formation_energy_eV_per_atom": -0.195, "structure_is_from": "the Materials Project"}, {"formula": "LaIn", "space_group": "I4/mmm", "share_of_atoms": 0.4, "formation_energy_eV_per_atom": -0.66, "structure_is_from": "our own calculations"}], "energy_above_that_mixture_meV_per_atom": 8}, "measured": ["Measured on La2InCu2 (P4/mbm): volume 24.39 Å³/atom (diffraction)."], "structure": {"cell": {"a": 7.701, "b": 16.382, "c": 3.865}, "sites": [["La", "4g", 0.0914, 0.2155, 0], ["La", "4g", 0.2343, 0.4674, 0], ["Cu", "4h", 0.0402, 0.0734, 0.5], ["Cu", "4h", 0.2053, 0.8219, 0.5], ["In", "4h", 0.0864, 0.6316, 0.5]], "relaxed_in": "r²SCAN", "before_relaxation": {"source": "a guess, made by putting other elements into another crystal's structure, and relaxing or resizing it with learned potentials", "space_group": "Pbam", "cell": {"a": 7.686, "b": 16.132, "c": 3.925}, "sites": [["La", "4g", 0.0984, 0.2157, 0], ["La", "4g", 0.2373, 0.467, 0], ["Cu", "4h", 0.0425, 0.074, 0.5], ["Cu", "4h", 0.1993, 0.8194, 0.5], ["In", "4h", 0.0821, 0.6324, 0.5]]}}, "notes_on_the_results": {"notes": ["Another structure of this formula, a measured one (COD 7222588) in space group P4/mbm, lies 1 meV per atom below the crystal, which counts as a tie, and has nearly the same volume.", "The relaxed crystal is itself among the listed phases, one built by analogy with a form of La₂Ni₂In.", "No lower state came from starting with parallel or opposed spins."]}, "run_times": {"relaxation_and_ground_state": ["The learned potential PET-MAD, first guess at the structure, which DFT may not use (20 atoms): 30 s on 4 vCPUs (AMD EPYC).", "r²SCAN single point, 2 runs (20 atoms): 45 s (80 k-points, light settings) and 62 s (20 k-points, spin-polarised) on 4 vCPUs (Intel Xeon).", "r²SCAN single point, 10 runs: from 22 s (20 atoms, 96 k-points, light settings) to 78 s (20 atoms, 80 k-points, spin-polarised, light settings) on 16 vCPUs (Intel Xeon), summing to 6.6 min.", "r²SCAN relaxation, 2 runs (20 atoms, 5 steps): 32 s (80 k-points) and 74 s (200 k-points) on 16 vCPUs (Intel Xeon).", "r²SCAN single point with band energies (20 atoms, 100 k-points, bands at 112 k-points): 82 s on 16 vCPUs (Intel Xeon).", "Together these used 2.7 vCPU-hours."]}}